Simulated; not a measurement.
{"formula": "CoPO4", "space_group": "Pc", "property": "relaxed structure and formation energy", "method": {"name": "r²SCAN+U (U = 2.3 eV on Co)", "program": "dft", "known_error": "On oxides and halides with a U in our tests, it missed measured formation enthalpies by 0.03 eV per atom and volumes by 1% on average. Its competing phases and elements may have used any of our builds. Put on one zero, their energies agreed within 0.13 meV per atom in nine of ten, but about one magnetic run in fifty ended in another state."}, "notes": ["DFT took every step of the relaxation. No distortion of lower symmetry was looked for, except any that an order of spins or orbitals brings, so the crystal may be unstable against one.", "The hull is built from a list of measured and predicted phases of these elements, in the same method. Most of those were relaxed by a learned potential and then loosely by DFT, which in a few left the potential's cell as it was.", "The energies of the metals with a U, and of O₂, F₂ and Cl₂, each have a shift that is fitted to measured formation enthalpies.", "A label such as Co1 counts that element's sites, in the structure's order.", "The formation energy is relative to Co's fitted energy, black P (measured enthalpies usually start from red P or else from white P, which lies higher) and O₂'s fitted energy.", "Its gap is called direct or indirect in the zone of the magnetic cell, which is twice as large as the crystal's primitive cell and folds its bands.", "In our tests on oxides, the gap in r²SCAN with a U missed measured ones by 0.5 eV on average, and was about as often too wide as too narrow.", "r²SCAN+U can choose the wrong magnetic order, or give one to a crystal that really has none."], "caution": "Some of these results are doubtful; see the notes after them.", "structure": {"cell": {"a": 8.161, "b": 5.294, "c": 8.251, "beta": 104.73}, "sites": [["Co", "2a", 0, 0.2032, 0], ["Co", "2a", 0.4977, 0.3015, 0.6741], ["P", "2a", 0.3659, 0.1992, 0.2967], ["P", "2a", 0.8732, 0.2987, 0.6224], ["O", "2a", 0.1978, 0.2136, 0.1651], ["O", "2a", 0.3394, 0.282, 0.4665], ["O", "2a", 0.4373, 0.0711, 0.8163], ["O", "2a", 0.4957, 0.3707, 0.243], ["O", "2a", 0.7074, 0.1983, 0.6521], ["O", "2a", 0.847, 0.4309, 0.0529], ["O", "2a", 0.9311, 0.1303, 0.496], ["O", "2a", 1.0129, 0.2963, 0.7888]], "relaxed_in": "r²SCAN+U (U = 2.3 eV on Co)", "before_relaxation": {"source": "a calculated one from the Alexandria database", "space_group": "Pc", "cell": {"a": 8.63, "b": 5.266, "c": 8.762, "beta": 105.62}, "sites": [["Co", "2a", 0, 0.2074, 0], ["Co", "2a", 0.4984, 0.2897, 0.621], ["P", "2a", 0.371, 0.2098, 0.2498], ["P", "2a", 0.8729, 0.2967, 0.6235], ["O", "2a", 0.2039, 0.2396, 0.1336], ["O", "2a", 0.3598, 0.2818, 0.4178], ["O", "2a", 0.4326, 0.0674, 0.7563], ["O", "2a", 0.4922, 0.3832, 0.1965], ["O", "2a", 0.705, 0.1939, 0.6229], ["O", "2a", 0.857, 0.4261, 0.0623], ["O", "2a", 0.9446, 0.132, 0.5127], ["O", "2a", 0.9891, 0.2879, 0.7926]]}}, "values": {"formation_energy_eV_per_atom": -1.882, "energy_above_hull_meV_per_atom": 74, "band_gap_eV": 1.38, "gap_is_direct": true, "least_direct_gap_eV": 1.38, "density_g_per_cm3": 2.97, "volume_Å3_per_atom": 14.36, "magnetic_order": "antiferromagnetic", "kind_of_order_is_decided_in_this_method": true, "net_moment_μB_per_formula_unit": 0.0, "dimensions_of_bonding": 3, "is_polar": true, "nearest_neighbours_Å": {"P–O": 1.52, "Co–O": 1.83}, "neighbours": {"Co1 and Co2": "4 O at 1.83 to 1.87 Å [CoO₄ tetrahedron, angles 104 to 116°]", "P1 and P2": "4 O at 1.52 to 1.55 Å", "O1, O2, O3, O4, O5, O6, O7 and O8": "1 P at 1.52 to 1.55 Å and 1 Co at 1.83 to 1.87 Å (P–O–Co 129 to 175°)"}, "lowest_mixture_of_other_formulas": [{"formula": "Co2P2O7", "space_group": "P2_1/c", "share_of_atoms": 0.917, "formation_energy_eV_per_atom": -2.133, "structure_is_from": "the Materials Project"}, {"formula": "O2", "share_of_atoms": 0.083}], "energy_above_that_mixture_meV_per_atom": 74}, "notes_on_the_results": {"notes": ["The crystal's relaxation moved far from the starting structure.", "Through its 4 O, each Co shares corners with 4 P. Through its 4 O, each P shares corners with 4 Co.", "Started from a learned potential's guess instead, DFT ends with 10 of the 24 atoms over 0.15 Å from the places that are given, by up to 0.23 Å for O, in a cell that is strained by up to 6%. That is 10 meV higher for all 24 atoms together, though on another k-mesh.", "Another structure of this formula, one from the Materials Project in space group Cmcm, lies 59 meV per atom below the crystal. That structure has a formation energy of −1.941 eV per atom and 10.6 Å³ per atom, and is listed with 12 atoms in its primitive cell. On its own mesh of k-points, that structure's gap is 1.4 eV in r²SCAN+U (a full calculation may find another magnetic order, and a gap that differs by about 1 eV).", "Another structure of this formula, one from the Materials Project in space group Pnma, lies 52 meV per atom below the crystal.", "Occupations of the d shells' natural orbitals, out of 1 for each spin, with U = 2.3 eV on Co: Co1, majority 1.00 × 2, 0.99 × 3 and minority 1.00, 0.28, 0.27, 0.21, 0.15; Co2, majority 1.00 × 2, 0.99 × 3 and minority 1.00, 0.30, 0.24, 0.19, 0.17.", "The electrons with a U may settle in several states, and this is the lowest that a search found in this cell."]}, "run_times": {"relaxation_and_ground_state": ["The learned potential PET-OMat, first guess at the structure, which DFT may not use (24 atoms): 10 s on 4 vCPUs (Intel Xeon).", "r²SCAN+U single point, 40 runs (spin-polarised): from 10 s (48 atoms, 8 k-points, light settings) to 54 s (24 atoms, 120 k-points) on 16 vCPUs (Intel Xeon), summing to 13 min.", "r²SCAN+U single point, 14 runs (24 atoms, 16 k-points, light settings): from 13 s to 38 s (spin-polarised) on 4 vCPUs (Intel Xeon), summing to 6.5 min.", "r²SCAN+U search for the lowest filling of the orbitals, 4 runs (spin-polarised, light settings): from 52 s (48 atoms, 4 k-points) to 6.7 min (24 atoms, 9 k-points) on 4 vCPUs (Intel Xeon), summing to 16 min.", "r²SCAN+U relaxation, 4 runs (24 atoms, spin-polarised): from 15 s (16 k-points, 2 steps) to 37 s (32 k-points, 8 steps) on 16 vCPUs (Intel Xeon), summing to 1.8 min.", "r²SCAN+U single point with band energies, 2 runs (48 atoms, 60 k-points, spin-polarised): 29 s (bands at 5 k-points) and 2.3 min (bands at 51 k-points) on 16 vCPUs.", "Together these used 6.1 vCPU-hours."]}}